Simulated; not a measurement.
{"formula": "SrYAuS3", "space_group": "P2_1/m", "property": "Bader charges", "method": {"name": "r²SCAN, with Bader's analysis of the density", "program": "our DFT code", "known_error": "In our tests on over 100 crystals, our DFT code's and VASP's mean charges of an element differed by 0.01 e in the median, and by about 0.3 e at most, in perchlorates, where our DFT code's match a calculation with all the electrons."}, "notes": ["Sites are numbered by element in the order of the structure's list, and are given only where an element's atoms differ by 0.05 e or more.", "A Bader charge is not an oxidation state: in a salt it's usually smaller, and in an alloy it also counts how the atoms share the space.", "Our own script averages the atoms' charges, and gives any maximum of the density on a bond between two like atoms of a non-metal or metalloid to those atoms.", "The values leave out spin–orbit coupling.", "The remaining notes are on the crystal's structure and ground state.", "The ground state's two gaps alone don't show whether spin–orbit coupling has inverted the bands."], "caution": "The crystal's structure or ground state is in some doubt; see the notes after the results.", "values": {"mean_charges_e": {"Sr": 1.55, "Y": 2.02, "Au": -0.05, "S": -1.17}, "charges_of_unlike_sites_e": {"S1": -1.18, "S2": -1.41, "S3": -0.92}, "mean_basin_volumes_Å3": {"Sr": 18.9, "Y": 14.2, "Au": 21.3, "S": 29.0}}, "structure": {"cell": {"a": 7.714, "b": 3.986, "c": 9.595, "beta": 106.53}, "sites": [["Sr", "2e", 0.2515, 0.25, 0.2854], ["Y", "2e", 0.6893, 0.25, 0.1615], ["Au", "2e", 0.126, 0.25, 0.5844], ["S", "2e", 0.061, 0.25, 0.8277], ["S", "2e", 0.5701, 0.25, 0.8653], ["S", "2e", 0.6927, 0.25, 0.4568]], "relaxed_in": "r²SCAN", "starting_structure": "a calculated one from the Open Quantum Materials Database"}, "ground_state": {"method": "r²SCAN", "program": "our DFT code", "energy_above_hull_meV_per_atom": 86, "magnetic_order": "none"}, "notes_on_the_results": {"notes": ["The remaining notes are on the crystal's structure and ground state.", "In r²SCAN, a gap as narrow as this crystal's is often half the real one, or less."]}, "run_times": {"this_property": ["Our DFT code, r²SCAN single point with Bader charges (12 atoms, 140 k-points): 24 s on 4 vCPUs (AMD EPYC)."]}}